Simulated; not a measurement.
{"formula": "V3O5", "space_group": "C2/c", "property": "surface energy and work function", "of": {"face": "(1 0 -1)", "termination": "half a plane of O, with O at 0.75 Å and V at 1.05 Å beneath it as cut"}, "method": {"name": "r²SCAN on a slab", "program": "dft", "known_error": "In our r²SCAN tests on four faces of Fe and Ni, work functions were 0.25 to 1.0 eV too low, and Fe's mean surface energy matched measurement; other magnets' are untested."}, "notes": ["The slab was started in the crystal's magnetic order, and no other was tried at the face.", "The surface stress is rough: in our test on one face of a metal, it went from 0.8 to 1.9 N/m with the mesh and the thickness.", "The moments are sizes, for each element's outermost atoms, however deep those lie. Each is within a sphere whose radius is about 0.4 of its atom's shortest bond, so a change in that bond at the face changes the value by that alone.", "The cut leaves half of one plane on each side, and a face that ends in a whole plane can have very different values.", "The cut breaks 16.4 V–O (1.96 to 2.08 Å) bonds per nm², for the two new faces together.", "The slab's atoms weren't shaken in DFT, so any distortion that orders the orbitals at the face may have been missed. In our tests with a U on six faces whose ions have a choice of orbitals, shaking lowered two surface energies, by 12 and 23%.", "The slab is bare and stoichiometric. A learned potential (PET-OMat) chose its cut and starting positions, from which r²SCAN relaxed it, with its middle held. A reconstruction may have been missed, and no other thickness was tried.", "The remaining notes are on the crystal's structure and ground state.", "Without a U, r²SCAN can turn an insulating oxide or halide with moments into a metal.", "r²SCAN can give a metal moments that are too large, or that the real one lacks, and can choose the wrong order."], "caution": "Some of these results are doubtful; see the notes after them.", "values": {"surface_energy_J_per_m2": 1.29, "work_function_eV": 4.66, "tensile_surface_stress_averaged_over_directions_N_per_m": -0.5, "outer_atoms_move_out_from_slab_middle_A": {"O": -0.14}, "moment_within_spheres_of_topmost_atoms_μB": {"V": 1.42}, "their_moment_within_spheres_in_the_crystal_μB": {"V": 1.23}}, "structure": {"cell": {"a": 10.032, "b": 4.971, "c": 7.003, "beta": 112.23}, "sites": [["V", "4a", 0, 0, 0], ["V", "8f", 0.1296, 0.4954, 0.2205], ["O", "4e", 0, 0.8054, 0.25], ["O", "8f", 0.0809, 0.3413, 0.4443], ["O", "8f", 0.1935, 0.1491, 0.1627]], "relaxed_in": "r²SCAN", "starting_structure": "a calculated one from the Materials Project", "slab": {"atoms": 64, "thickness_A": 13.2, "surface_cell": {"a": 4.97, "b": 9.83, "gamma": 90.0}}}, "ground_state": {"method": "r²SCAN", "program": "dft", "energy_above_hull_meV_per_atom": 0, "magnetic_order": "ferromagnetic"}, "notes_on_the_results": {"notes": ["Relaxed in the learned potential, the crystal itself gains a little by distorting, which may have lowered this surface energy by up to 0.09 J/m².", "In r²SCAN+U (U = 1 eV on V) the crystal has a gap of 0.51 eV. Here it's relaxed and cut without the U, since our slabs can't be started from the orbitals that it fills with one. The slab's d or f electrons may still have settled in other orbitals than the crystal's, which isn't checked directly.", "Another cut of this face gives 1.28 J/m², as the mean of its two sides."]}, "run_times": {"this_property": ["The learned potential PET-OMat, first guess at the structure, which DFT may not use (16 atoms): 13 s on 4 vCPUs (Intel Xeon).", "The learned potential PET-OMat, screening and relaxations of candidate slabs, 5 runs: from 7 s (at most 96 atoms) to 4.9 min (at most 96 atoms, 14 faces) on 16 vCPUs (Intel Xeon), summing to 11 min.", "r²SCAN relaxation in a fixed cell, 3 runs (spin-polarised, cell with vacuum): from 19 min (32 atoms, 56 k-points, 12 steps) to 66 min (64 atoms, 32 k-points, 8 steps) on 16 vCPUs (Intel Xeon), summing to 2.4 h.", "r²SCAN relaxation in a fixed cell (128 atoms, 16 k-points, spin-polarised, cell with vacuum, 16 steps): 2.2 h on 32 vCPUs (AMD EPYC).", "r²SCAN single point, 6 runs (spin-polarised): from 1.8 min (16 atoms, 1,100 k-points) to 20 min (64 atoms, 66 k-points, cell with vacuum) on 16 vCPUs, summing to 54 min.", "r²SCAN single point (128 atoms, 30 k-points, spin-polarised, cell with vacuum): 27 min on 32 vCPUs (Intel Xeon).", "Together these used 139 vCPU-hours.", "These runs were for 4 cuts of its faces together."]}}